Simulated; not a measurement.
{"material": "amorphous SiO₂/largely crystalline HfO₂ with an oxide layer of 50% Eu and 50% Zr", "family": "dipole layers between amorphous silica and largely crystalline hafnia", "design": {"dopant": "Zr", "codopant": "Eu", "share": 50}, "added_cations_1e14_per_cm2": {"Eu": 3.63, "Zr": 3.63}, "method": "Learned potentials made this structure. NEP89 quenched the two films, and PET-MAD relaxed them, and then, with every mass set to 25 u, melted the middle of the stack at 5000 K, held it at 3200 K for 4.5 ps, cooled it to 1400 K in 9 ps and then to 100 K, and relaxed it. r²SCAN in VASP at 420 eV (PAW, Γ point, dipole correction) then relaxed it for up to 12 steps, towards 0.12 eV/Å. Atoms tagged 0 stayed where the potentials put them, and those tagged 2 moved as one body. A threshold shift is the vacuum step of a blank, which is the same stack with a layer of HfO₂, less this stack's. The learned potential is poor for open 4f shells, so it melted Y in place of Eu, and only the DFT relaxation tells the two apart. There Eu is trivalent, with its 4f electrons held in the core, so their levels are left out of the gap. Our DFT code has no PAW file of Eu, Gd or Yb with 4f in the core, so VASP calculated these cells. The undoped ones are our DFT code's.", "check_against_measurements": "This method missed its check: for six elements, differences between mean shifts were 0.32 V off, where 0.25 was allowed and predicting no change gives 0.44. That supports a large change's direction, and not its size. The other quantities are unchecked. No measured shift was compared for Eu. No measured shift was compared for Zr.", "limits": "There is no silicon channel, gate metal or fixed charge, and the layer was put at the interface by hand. The potentials have no explicit long-range electrostatics. PET-MAD's energies favour large dipoles more than r²SCAN's do, so it probably exaggerates differences between layers. The slab's free faces can set its gap. The melt's height is fixed by an assumed volume for each oxide, which the added thickness mostly repeats.", "note": "This is one small glass. Its step scatters from glass to glass by 0.6 to 1.2 V, depending on the layer, so only the mean of many is a prediction. A state's shares are of its weight inside VASP's PAW spheres, and another division would give other shares.", "zero_of_the_shifts": "The blank only adds HfO₂ to HfO₂, which should shift nothing, yet its vacuum step lies 0.26 ± 0.05 V from that of the stack with no layer, for an unknown cause. So the zero of these shifts is unsure by about that much, and those from the blank were mostly more negative than the measured ones.", "threshold_shift_of_all_cells_V": {"mean": -0.274, "standard_error": 0.07, "cells": 127, "mean_from_the_stack_with_no_layer": -0.013}, "r2SCAN": {"vacuum_step_hafnia_less_silica_eV": -1.317, "slab_gap_eV": 4.107, "highest_filled_state_shares": {"O": 0.95, "Si": 0.01, "Hf": 0.0, "Eu": 0.04, "Zr": 0.0}, "lowest_empty_state_shares": {"O": 0.15, "Si": 0.0, "Hf": 0.84, "Eu": 0.01, "Zr": 0.0}, "threshold_shift_V": 0.433, "largest_force_left_eV_per_angstrom": 0.267, "dopants": {"Eu": {"effective_coordination_number": 5.62, "oxygen_bond_angstrom": 2.326, "share_of_its_oxygens_on_Si": 0.57, "share_of_its_oxygens_on_Hf": 0.39}, "Zr": {"effective_coordination_number": 5.62, "oxygen_bond_angstrom": 2.104, "share_of_its_oxygens_on_Si": 0.57, "share_of_its_oxygens_on_Hf": 0.38}}, "Si_O_Si_bridges": 40, "oxygens_on_one_Si": 16, "O_O_bonds": 0}, "structure_from_the_learned_potentials": {"cell_angstrom": [10.5, 10.5, 29.0], "elements": "O Si O O O O Si O O O Si O O Si O O Si Si Si O O Si O O O Si Si O Si O O O Si O O Si Si O O Si O Si O Si O O O O Si Si O O Si O O Si O O Si O O O O O O O Si O O O Si O O O Hf O O O O O Hf O O Hf O O Hf O O O Hf O O O Hf O O O Hf O Hf O O O O O O O O O O O Hf O O Hf Hf Hf O O Hf O O Hf Hf Hf Hf Hf Hf Hf O O O Hf Hf Hf O O O O O O Hf O Eu Zr O Zr O O O O O Eu O Eu Zr Zr O O O O O O O Eu", "tags": "0100100010110011011101001011001101001001100010000001001000010111011011111122122211121122122121122121112221121222221121222221212221111111211112121111111111111111111111", "positions_angstrom": [[7.891, 5.193, 6.381], [6.743, 3.156, 14.837], [6.822, 0.282, 8.111], [1.609, 0.13, 8.061], [10.403, 2.04, 9.593], [0.536, 1.276, 5.94], [8.693, 3.921, 7.045], [8.406, 7.182, 8.082], [4.092, 1.111, 12.194], [0.491, 7.145, 7.975], [9.163, 3.164, 9.812], [8.007, 2.012, 9.798], [2.058, 3.404, 5.431], [9.74, 7.282, 9.021], [9.916, 6.184, 10.134], [6.717, 8.646, 10.05], [4.563, 2.6, 8.32], [2.204, 7.663, 11.59], [2.948, 4.758, 11.45], [7.104, 6.067, 11.178], [5.439, 8.671, 7.814], [9.89, 8.98, 11.364], [3.94, 5.146, 5.292], [1.858, 6.798, 5.702], [3.011, 5.031, 9.848], [4.308, 0.776, 5.991], [6.098, 7.251, 10.648], [0.63, 8.004, 11.786], [6.03, 9.64, 8.965], [7.02, 7.79, 5.908], [6.43, 8.916, 13.703], [5.214, 7.403, 12.002], [7.302, 1.797, 8.377], [9.675, 8.757, 9.759], [4.41, 7.724, 5.546], [0.564, 7.515, 6.378], [7.89, 8.271, 13.73], [9.622, 7.086, 5.75], [4.414, 2.258, 5.242], [3.834, 1.028, 10.591], [8.198, 3.115, 15.61], [1.221, 1.483, 8.864], [6.127, 2.892, 8.417], [3.434, 6.524, 6.028], [5.894, 1.853, 14.25], [3.928, 3.719, 7.365], [5.436, 10.142, 5.634], [4.317, 1.161, 7.583], [8.194, 6.815, 6.502], [3.628, 3.622, 5.776], [8.135, 2.38, 7.093], [8.663, 8.332, 12.242], [0.884, 2.815, 6.36], [3.536, 6.479, 7.638], [2.14, 1.089, 10.279], [1.424, 10.497, 6.44], [8.848, 4.271, 8.606], [2.868, 0.084, 5.703], [5.616, 8.594, 6.197], [9.468, 3.622, 11.303], [0.703, 9.109, 6.121], [3.01, 8.709, 12.49], [4.41, 4.494, 12.073], [4.815, 10.405, 9.887], [10.112, 3.799, 6.272], [4.109, 2.46, 9.855], [3.566, 6.449, 9.236], [1.507, 2.741, 7.876], [5.148, 6.566, 9.544], [10.094, 10.489, 11.761], [4.367, 1.337, 13.831], [2.73, 7.62, 10.024], [3.255, 6.531, 20.134], [10.154, 5.047, 13.862], [10.281, 0.739, 22.228], [8.533, 10.123, 21.941], [10.322, 0.531, 20.089], [6.781, 9.801, 23.753], [8.532, 7.4, 21.749], [8.528, 2.15, 21.742], [8.563, 6.891, 19.531], [5.069, 6.231, 18.376], [4.482, 3.08, 18.795], [5.03, 8.654, 23.33], [9.959, 8.432, 18.887], [2.271, 8.463, 17.964], [1.529, 8.655, 23.334], [1.529, 4.877, 21.944], [3.102, 0.871, 20.074], [5.03, 10.124, 21.939], [8.53, 3.401, 23.328], [6.823, 6.17, 20.182], [8.531, 4.875, 21.942], [5.215, 8.114, 16.484], [3.86, 9.394, 16.945], [3.281, 2.108, 23.698], [3.285, 7.36, 23.706], [8.948, 5.622, 18.032], [6.78, 5.988, 22.233], [3.29, 2.437, 14.4], [9.776, 9.049, 16.553], [8.723, 8.951, 14.919], [5.028, 4.876, 21.942], [6.777, 7.36, 23.701], [6.779, 2.109, 23.696], [1.816, 3.817, 19.448], [4.643, 0.804, 17.324], [5.026, 7.401, 21.746], [0.392, 2.283, 14.161], [5.028, 2.15, 21.742], [10.276, 2.107, 23.701], [1.53, 10.125, 21.941], [3.28, 0.739, 22.227], [1.527, 7.403, 21.752], [1.588, 6.034, 18.207], [3.509, 4.86, 18.896], [8.532, 8.653, 23.332], [1.348, 1.833, 19.41], [3.279, 9.801, 23.754], [1.526, 2.152, 21.744], [5.029, 3.401, 23.328], [10.282, 9.8, 23.757], [10.277, 7.358, 23.71], [1.413, 7.544, 19.532], [10.28, 5.991, 22.236], [0.084, 4.544, 18.424], [1.528, 3.403, 23.33], [6.782, 0.738, 22.226], [3.279, 5.991, 22.234], [8.547, 10.269, 19.41], [0.494, 10.333, 16.03], [10.08, 2.661, 18.557], [2.303, 5.505, 14.814], [1.901, 6.724, 16.238], [5.404, 7.677, 19.676], [4.914, 1.099, 19.291], [6.779, 4.549, 23.756], [7.918, 6.618, 13.837], [10.399, 6.093, 20.119], [6.82, 0.719, 19.984], [3.483, 4.956, 16.928], [10.279, 4.548, 23.758], [5.403, 6.004, 16.353], [3.278, 4.549, 23.758], [10.195, 1.859, 16.337], [9.03, 5.368, 15.615], [7.33, 8.541, 19.335], [4.466, 8.453, 13.851], [1.875, 1.814, 17.489], [7.076, 4.092, 13.535], [0.21, 4.252, 16.402], [2.903, 8.219, 15.429], [10.426, 7.069, 16.068], [3.776, 2.684, 16.55], [2.31, 6.113, 12.116], [9.167, 5.798, 12.039], [5.876, 5.541, 12.882], [1.379, 4.022, 14.011], [7.303, 6.038, 16.254], [8.754, 0.097, 17.516], [1.902, 3.618, 12.01], [4.634, 9.372, 18.973], [5.634, 3.9, 15.805], [4.167, 10.408, 14.626], [4.93, 6.445, 14.407], [0.403, 1.846, 11.99]]}, "structure_after_r2SCAN": {"cell_angstrom": [10.5, 10.5, 29.0], "elements": "O Si O O O O Si O O O Si O O Si O O Si Si Si O O Si O O O Si Si O Si O O O Si O O Si Si O O Si O Si O Si O O O O Si Si O O Si O O Si O O Si O O O O O O O Si O O O Si O O O Hf O O O O O Hf O O Hf O O Hf O O O Hf O O O Hf O O O Hf O Hf O O O O O O O O O O O Hf O O Hf Hf Hf O O Hf O O Hf Hf Hf Hf Hf Hf Hf O O O Hf Hf Hf O O O O O O Hf O Eu Zr O Zr O O O O O Eu O Eu Zr Zr O O O O O O O Eu", "tags": "0100100010110011011101001011001101001001100010000001001000010111011011111122122211121122122121122121112221121222221121222221212221111111211112121111111111111111111111", "positions_angstrom": [[7.891, 5.193, 6.381], [7.091, 3.498, 14.427], [6.822, 0.282, 8.111], [1.609, 0.13, 8.061], [10.365, 1.975, 9.523], [0.536, 1.276, 5.94], [8.693, 3.921, 7.045], [8.406, 7.182, 8.082], [4.22, 1.297, 12.154], [0.491, 7.145, 7.975], [9.177, 3.13, 9.787], [7.984, 2.027, 9.807], [2.058, 3.404, 5.431], [9.74, 7.282, 9.021], [9.968, 6.257, 10.196], [6.748, 8.672, 10.042], [4.563, 2.6, 8.32], [2.403, 8.025, 11.461], [2.933, 5.061, 11.557], [7.123, 6.099, 11.166], [5.439, 8.671, 7.814], [9.918, 9.121, 11.263], [3.94, 5.146, 5.292], [1.858, 6.798, 5.702], [2.986, 5.198, 9.932], [4.308, 0.776, 5.991], [6.147, 7.259, 10.613], [0.9, 8.547, 11.57], [6.03, 9.64, 8.965], [7.02, 7.79, 5.908], [6.668, 9.197, 13.5], [5.288, 7.482, 11.983], [7.302, 1.797, 8.377], [9.64, 8.796, 9.688], [4.41, 7.724, 5.546], [0.564, 7.515, 6.378], [8.025, 8.349, 13.638], [9.622, 7.086, 5.75], [4.414, 2.258, 5.242], [3.862, 1.073, 10.576], [8.383, 3.506, 15.42], [1.221, 1.483, 8.864], [6.127, 2.892, 8.417], [3.434, 6.524, 6.028], [6.029, 2.222, 14.23], [3.928, 3.719, 7.365], [5.436, 10.142, 5.634], [4.317, 1.161, 7.583], [8.194, 6.815, 6.502], [3.628, 3.622, 5.776], [8.135, 2.38, 7.093], [8.915, 8.233, 12.234], [0.884, 2.815, 6.36], [3.536, 6.479, 7.638], [2.153, 1.118, 10.298], [1.424, 10.497, 6.44], [8.848, 4.271, 8.606], [2.868, 0.084, 5.703], [5.616, 8.594, 6.197], [9.586, 3.581, 11.253], [0.703, 9.109, 6.121], [3.276, 9.091, 12.307], [4.377, 4.719, 12.191], [4.837, 10.441, 9.895], [10.112, 3.799, 6.272], [4.085, 2.506, 9.841], [3.618, 6.53, 9.223], [1.507, 2.741, 7.876], [5.204, 6.566, 9.515], [9.818, 10.652, 11.684], [4.522, 1.604, 13.739], [2.92, 7.84, 9.912], [3.852, 6.594, 20.013], [10.338, 5.222, 14.008], [10.947, 0.851, 22.075], [9.2, 10.235, 21.788], [11.025, 0.578, 19.961], [7.448, 9.913, 23.6], [9.198, 7.512, 21.596], [9.195, 2.262, 21.588], [9.173, 6.92, 19.393], [5.644, 6.53, 18.227], [5.251, 3.276, 18.655], [5.697, 8.766, 23.177], [10.51, 8.466, 18.777], [2.913, 8.652, 18.003], [2.196, 8.767, 23.18], [2.196, 4.989, 21.79], [3.832, 1.047, 19.962], [5.696, 10.236, 21.785], [9.196, 3.513, 23.174], [7.426, 6.284, 20.042], [9.197, 4.987, 21.788], [5.758, 8.487, 16.403], [4.374, 9.693, 16.91], [3.948, 2.22, 23.544], [3.951, 7.472, 23.553], [9.54, 5.471, 18.021], [7.447, 6.1, 22.079], [3.454, 2.686, 14.361], [10.06, 9.0, 16.407], [8.936, 8.938, 14.834], [5.694, 4.988, 21.789], [7.444, 7.472, 23.548], [7.446, 2.221, 23.542], [2.592, 3.872, 19.195], [5.358, 1.01, 17.25], [5.693, 7.513, 21.593], [0.597, 2.319, 14.192], [5.694, 2.262, 21.588], [10.943, 2.219, 23.547], [2.196, 10.237, 21.787], [3.946, 0.851, 22.073], [2.193, 7.515, 21.598], [2.209, 6.156, 18.03], [4.244, 5.028, 18.723], [9.198, 8.765, 23.179], [2.061, 1.896, 19.329], [3.945, 9.913, 23.6], [2.193, 2.264, 21.59], [5.695, 3.513, 23.174], [10.948, 9.912, 23.604], [10.944, 7.47, 23.556], [2.056, 7.609, 19.421], [10.946, 6.103, 22.082], [0.803, 4.595, 18.345], [2.195, 3.515, 23.176], [7.448, 0.85, 22.072], [3.945, 6.103, 22.081], [9.232, 10.299, 19.346], [0.921, 10.12, 15.863], [10.819, 2.722, 18.554], [2.588, 5.687, 14.78], [2.387, 6.997, 16.128], [6.066, 7.899, 19.557], [5.648, 1.281, 19.2], [7.446, 4.661, 23.602], [7.756, 6.727, 13.822], [11.038, 6.15, 19.976], [7.521, 0.804, 19.88], [4.211, 5.144, 16.779], [10.946, 4.66, 23.604], [5.983, 6.469, 16.211], [3.945, 4.661, 23.604], [10.891, 1.686, 16.386], [9.399, 5.376, 15.825], [7.968, 8.618, 19.215], [4.7, 8.769, 13.7], [2.551, 1.667, 17.38], [7.397, 4.15, 12.985], [0.738, 4.212, 16.336], [3.349, 8.555, 15.42], [10.889, 7.145, 16.106], [4.461, 2.856, 16.388], [2.42, 6.519, 12.102], [9.14, 5.678, 12.093], [5.922, 5.686, 12.978], [1.547, 4.134, 14.203], [7.911, 6.535, 16.493], [9.33, 0.17, 17.457], [1.861, 3.96, 12.143], [5.292, 9.596, 18.906], [6.061, 4.595, 15.094], [4.456, 10.723, 14.61], [5.077, 6.88, 14.424], [0.471, 1.89, 12.014]]}, "run_times": ["melt and quench of 2 cells with the learned potential PET-MAD, 64 runs (166 atoms): 3,130 to 5,239 s each on 4 vCPUs (AMD EPYC, Intel Xeon).", "r²SCAN relaxation in VASP, 128 runs (166 atoms): 823 to 12,157 s each on 16 vCPUs (AMD EPYC, Intel Xeon).", "HSE06 single point in VASP, 4 runs (166 atoms): 1,653 to 2,322 s each on 16 vCPUs (AMD EPYC, Intel Xeon)."]}